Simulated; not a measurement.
{"property": "hyperfine couplings of a paramagnetic defect, as ESR and ENDOR would see them", "host": "4H-SiC", "formula": "SiC", "defect": "Cr on a site of Si", "symbol": "Cr_Si", "charge": -2, "spin_S": "2", "lies_on": "the quasi-cubic site of Si", "method": "Every coupling is calculated by DFT, and not measured, in the plane-wave PAW program VASP 6.6.1 (a patched build), with the tensors as in Szász, Hornos, Marsman and Gali (Phys. Rev. B 88, 075202). Each is under its method's name: the screened hybrid HSE06; DD-PBE0, an unscreened hybrid with a share of 1/ε∞ = 0.151 of exact exchange (with ε∞ from r²SCAN in our DFT code); the meta-GGA r²SCAN; or the GGA PBEsol. With less exact exchange a trapped carrier tends to spread further. The cell has 160 sites, on r²SCAN's lattice from our DFT code, with the Γ point alone, a cutoff of 400 eV and the PAW files C, Cr_pv and Si_GW. The starting structure and the spin came from an earlier search over sites, shapes and spins, in r²SCAN and HSE06 in our DFT code. HSE06 relaxed it at that spin, aiming at forces under 0.05 eV/Å. Each method was then made self-consistent at that one structure and spin, from HSE06's orbitals. To show the one k-point's error, which is probably smaller in the hybrids, PBEsol was also run on a 2×2×2 Monkhorst–Pack mesh. The contact term includes VASP's perturbative term for the core's polarisation at C and Cr, which VASP finds with a GGA's potential in every method. It leaves out the frozen core's polarisation at Si. No zero-field splitting is given, since this method can't give one for spins on heavier atoms or on separate anions. The calculation is scalar-relativistic, with no spin–orbit coupling, and so has no g shift and no orbital term. It has no vibrations either. Nuclear spins, moments and abundances are from EasySpin's table, after Stone (IAEA INDC(NDS)-0658 and 0650).", "lab_check": "For transition-metal guests' own nuclei, the method missed its check against 28 measured couplings: HSE06's median error in a coupling's size was 39%, with 8 within 30%. DD-PBE0's was 39%, r²SCAN's 51% and PBEsol's 48%. Even the 16 d³ and d⁵ ions of V to Fe, which have little orbital moment, were all too small in size in HSE06, by 30 to 57%. The 5 d⁷ and d⁸ ions of Co, Ni and Cu, whose orbital term is left out, were all too large, by 15 to 216%. For nuclei other than transition-metal guests' own, the method passed its check against 73 measured couplings of 45 centres: HSE06's median error in a coupling's size was 7%, with 65 within 30%. DD-PBE0's was 7%, r²SCAN's 10% and PBEsol's 19%. HSE06's median error in 16 measured quadrupole couplings' sizes was 8%, and 58 of 71 centres had the point group of their source's model. Signs weren't checked, and many of the measured values were read from abstracts or from others' tables. Another 8 measured centres have no finished calculation.", "known_error": "In tests in HSE06 on a few centres, the largest coupling of the atom with the most spin changed by up to 7% in a cell twice as large (5 centres, in SiC, AlN, Si₃N₄ and HfO₂), by up to 3% with a higher cutoff and finer grids (9 centres), and by under 1% when relaxed further (10). In the first two of those tests, weaker couplings changed by up to 11% and 6%. All of those were at the Γ point. For five more centres in smaller cells of InGaZnO₄, In₂O₃ and ZnO, three of them at a mean-value point, the higher cutoff and finer grids changed none by over 4%. In narrower gaps the spin reaches further, and the errors are larger: for Se⁺ in Si, in PBEsol, 512 sites on a mesh changed the nearest Si's coupling by about 20%, and a weaker one by over a factor of two. Each PAW file was tested on a few small radicals or free ions, against all-electron X2C in PySCF in the same functional, with the coupling's operator by our own code. Each isotope below has VASP's error in a for the worst test with s-like spin, and for the worst with pure p or d spin, whose a comes from polarisation alone, where there was such a test. Those errors are percentages of the all-electron HSE06 value, and a positive one lies on the side away from zero. With p or d spin, much of r²SCAN's and PBEsol's difference from HSE06 in a is this error in the core's treatment, so b and the atoms' spins compare the functionals more fairly. The field gradients weren't tested in that way. Quadrupole couplings of B, Zn, Ga, Ge and In may be somewhat off. Searching 47 defects again, with three times the random moves, found a state that was over 0.1 eV lower at 5 of their 154 stable charges (3%), all in oxides.", "definitions": "Couplings are for H = S·A·I, with the state's whole spin S, and include the sign of the isotope's magnetic moment. The isotropic part a is the contact term. The axial part b is half of the dipolar principal value of largest size, so an axial tensor has a + 2b along its axis and a − b across it. At g = 2, 28.0 MHz splits a line by 1 mT. Vzz is the electric field gradient's principal value of largest size, and η is |Vxx − Vyy|/|Vzz|. In the methods other than HSE06, b and Vzz are from the principal values whose axes lie nearest to HSE06's. An atom's spin is the net spin, in electrons, of all the space that is nearer to it than to any other atom, so a vacancy's is shared among its neighbours. The parts by angular momentum are those within its PAW sphere, which misses much of a diffuse orbital and can take in some of a neighbour's. Places are in Å from the defect's middle. They and the axes are in the Cartesian frame of the primitive cell below. A small v is a vacancy.", "notes": ["Spin lies in the d shell of Cr. Except in high-spin d⁵ and octahedral d³, the missing orbital term can change its couplings by up to a factor of three, or even their sign."], "structure_in_HSE06": {"in_words": "One Cr lies on a 4-fold site of Si, with 4 C at 2.05 to 2.07 Å.", "atoms_as_element_x_y_z_spin": ["Cr 0.00 0.00 0.00 3.40", "C 0.00 0.00 2.05 0.00", "C 1.70 0.98 -0.66 0.02", "C -1.71 0.97 -0.66 0.02", "C -0.01 -1.97 -0.66 0.02"]}, "spin_on_all_atoms_by_element": {"HSE06": {"C": 0.21, "Cr": 3.4, "Si": 0.4}, "DD-PBE0": {"C": 0.25, "Cr": 3.29, "Si": 0.46}, "r²SCAN": {"C": 0.27, "Cr": 3.24, "Si": 0.49}, "PBEsol": {"C": 0.39, "Cr": 3.01, "Si": 0.6}, "PBEsol on the mesh": {"C": 0.38, "Cr": 3.04, "Si": 0.58}}, "isotopes": {"⁵³Cr": {"I": "3/2", "γ/2π_MHz/T": -2.411, "Q_barn": -0.15, "natural_abundance_percent": 9.501, "tests_on_radicals": {"with pure d spin": {"all_electron_a_in_HSE06_MHz": 62.9, "VASP's_error_percent": {"HSE06": 1, "r²SCAN": 27, "PBEsol": 7}}}}, "¹³C": {"I": "1/2", "γ/2π_MHz/T": 10.708, "natural_abundance_percent": 1.07, "tests_on_radicals": {"with s-like spin": {"all_electron_a_in_HSE06_MHz": 288, "VASP's_error_percent": {"HSE06": 1, "r²SCAN": 9, "PBEsol": 5}}, "with pure p spin": {"all_electron_a_in_HSE06_MHz": 83.2, "VASP's_error_percent": {"HSE06": 5, "r²SCAN": 40, "PBEsol": 19}}, "VASP's_error_in_b_in_HSE06_percent": 3}}, "²⁹Si": {"I": "1/2", "γ/2π_MHz/T": -8.465, "natural_abundance_percent": 4.6832, "tests_on_radicals": {"with s-like spin": {"all_electron_a_in_HSE06_MHz": -416, "VASP's_error_percent": {"HSE06": 1, "r²SCAN": -5, "PBEsol": 2}}, "with pure p spin": {"all_electron_a_in_HSE06_MHz": -145, "VASP's_error_percent": {"HSE06": 3, "r²SCAN": -15, "PBEsol": 8}}, "VASP's_error_in_b_in_HSE06_percent": -1}}}, "about_the_shells": "No symmetry was imposed on the runs. The approximate point group has those of the crystal's operations that keep the nearby atoms within 0.07 Å (0.2 Å in a flexible network, if its bonds match), and the main spins and their couplings within 15%, in HSE06 or on a mesh if one was run. Spins and tensors are averaged over it, since the supercell and its k-point often have less symmetry than the defect. Where they split like nuclei by more than that, the group found is too low. A shell is the nuclei of one element that lie about as far from the defect's middle and whose principal values match within about 5% of the largest, by symmetry or by chance. Its values are their mean, and its place, neighbours and axis are those of one of them. Only the defect's own atoms, those with the most spin and the most strongly coupled are given, and none that lies nearly as close to the defect's image in the next cell. The values are for one frozen structure, whose spin can be gathered on fewer atoms than ESR finds. A real centre that hops or tunnels between like distortions shows their average, and one on another of the host's sites may differ.", "approximate_point_group": "C3v", "shells": [{"nucleus": "⁵³Cr", "count": 1, "role": "the defect's own and the one with the most spin in HSE06", "place_Å": "0.00 0.00 0.00", "neighbours": "4 C at 2.05 to 2.07 Å", "spin_on_each_atom": {"HSE06": 3.396, "DD-PBE0": 3.286, "r²SCAN": 3.236, "PBEsol": 3.013, "PBEsol on the mesh": 3.039}, "spin_in_its_sphere_in_HSE06": {"s": 0.032, "p": 0.068, "d": 3.158}, "isotropic_a_MHz": {"HSE06": 15.4, "DD-PBE0": 14.3, "r²SCAN": 8.37, "PBEsol": 12.8, "PBEsol on the mesh": 13.0}, "core's_part_of_a_in_HSE06_MHz": 45.1, "axial_b_MHz": {"HSE06": 5.33, "DD-PBE0": 4.86, "r²SCAN": 4.56, "PBEsol": 3.81, "PBEsol on the mesh": 3.95}, "principal_values_in_HSE06_MHz": [26.0, 10.0, 10.0], "axis_of_b_in_HSE06": "0.00 0.00 1.00", "quadrupole_coupling_eQVzz/h_MHz": {"HSE06": -42.6, "DD-PBE0": -39.1, "r²SCAN": -37.5, "PBEsol": -31.3, "PBEsol on the mesh": -32.1}, "η_in_HSE06": 0.0}, {"nucleus": "¹³C", "count": 1, "place_Å": "0.00 0.00 2.05", "from_the_nearest_atom_with_the_most_spin_Å": 2.05, "neighbours": "3 Si at 1.83 Å and 1 Cr at 2.05 Å", "spin_on_each_atom": {"HSE06": 0.0, "DD-PBE0": 0.001, "r²SCAN": -0.005, "PBEsol": 0.009, "PBEsol on the mesh": 0.009}, "spin_in_its_sphere_in_HSE06": {"s": -0.008, "p": -0.033}, "isotropic_a_MHz": {"HSE06": -12.3, "DD-PBE0": -11.9, "r²SCAN": -11.2, "PBEsol": -10.7, "PBEsol on the mesh": -10.9}, "core's_part_of_a_in_HSE06_MHz": 1.43, "axial_b_MHz": {"HSE06": -0.09, "DD-PBE0": -0.24, "r²SCAN": -0.43, "PBEsol": -0.39, "PBEsol on the mesh": -0.41}, "principal_values_in_HSE06_MHz": [-12.4, -12.2, -12.2], "axis_of_b_in_HSE06": "0.00 0.00 1.00"}, {"nucleus": "¹³C", "count": 3, "place_Å": "-0.01 -1.97 -0.66", "from_the_nearest_atom_with_the_most_spin_Å": 2.07, "neighbours": "3 Si at 1.81 to 1.83 Å and 1 Cr at 2.07 Å", "spin_on_each_atom": {"HSE06": 0.018, "DD-PBE0": 0.025, "r²SCAN": 0.028, "PBEsol": 0.043, "PBEsol on the mesh": 0.041}, "spin_in_its_sphere_in_HSE06": {"s": -0.006, "p": -0.02}, "isotropic_a_MHz": {"HSE06": -10.2, "DD-PBE0": -9.5, "r²SCAN": -8.07, "PBEsol": -7.82, "PBEsol on the mesh": -7.64}, "core's_part_of_a_in_HSE06_MHz": 0.76, "axial_b_MHz": {"HSE06": -0.7, "DD-PBE0": -0.73, "r²SCAN": -0.76, "PBEsol": -0.78, "PBEsol on the mesh": -0.75}, "principal_values_in_HSE06_MHz": [-11.6, -10.2, -8.84]}, {"nucleus": "²⁹Si", "count": 6, "place_Å": "-1.53 -2.67 0.01", "from_the_nearest_atom_with_the_most_spin_Å": 3.08, "neighbours": "4 C at 1.81 to 1.90 Å", "spin_on_each_atom": {"HSE06": 0.035, "DD-PBE0": 0.039, "r²SCAN": 0.039, "PBEsol": 0.043, "PBEsol on the mesh": 0.043}, "spin_in_its_sphere_in_HSE06": {"s": 0.004, "p": 0.005, "d": 0.006}, "isotropic_a_MHz": {"HSE06": -10.3, "DD-PBE0": -11.0, "r²SCAN": -12.1, "PBEsol": -12.7, "PBEsol on the mesh": -11.4}, "axial_b_MHz": {"HSE06": -0.43, "DD-PBE0": -0.42, "r²SCAN": -0.41, "PBEsol": -0.41, "PBEsol on the mesh": -0.44}, "principal_values_in_HSE06_MHz": [-11.2, -10.2, -9.53], "axis_of_b_in_HSE06": "0.67 0.68 -0.29"}, {"nucleus": "²⁹Si", "count": 3, "place_Å": "-0.01 1.76 2.54", "from_the_nearest_atom_with_the_most_spin_Å": 3.09, "neighbours": "4 C at 1.83 to 1.92 Å", "spin_on_each_atom": {"HSE06": 0.029, "DD-PBE0": 0.033, "r²SCAN": 0.034, "PBEsol": 0.04, "PBEsol on the mesh": 0.039}, "spin_in_its_sphere_in_HSE06": {"s": 0.004, "p": 0.006, "d": 0.003}, "isotropic_a_MHz": {"HSE06": -9.48, "DD-PBE0": -9.46, "r²SCAN": -10.4, "PBEsol": -9.4, "PBEsol on the mesh": -9.9}, "axial_b_MHz": {"HSE06": -0.43, "DD-PBE0": -0.4, "r²SCAN": -0.39, "PBEsol": -0.35, "PBEsol on the mesh": -0.37}, "principal_values_in_HSE06_MHz": [-10.4, -9.16, -8.93], "axis_of_b_in_HSE06": "0.00 0.91 0.42"}, {"nucleus": "²⁹Si", "count": 3, "place_Å": "-0.01 -1.81 -2.48", "from_the_nearest_atom_with_the_most_spin_Å": 3.07, "neighbours": "4 C at 1.83 to 1.91 Å", "spin_on_each_atom": {"HSE06": 0.008, "DD-PBE0": 0.009, "r²SCAN": 0.009, "PBEsol": 0.011, "PBEsol on the mesh": 0.011}, "spin_in_its_sphere_in_HSE06": {"s": 0.002, "p": 0.003}, "isotropic_a_MHz": {"HSE06": -5.75, "DD-PBE0": -6.13, "r²SCAN": -6.75, "PBEsol": -7.06, "PBEsol on the mesh": -7.01}, "axial_b_MHz": {"HSE06": -0.69, "DD-PBE0": -0.67, "r²SCAN": -0.66, "PBEsol": -0.61, "PBEsol on the mesh": -0.62}, "principal_values_in_HSE06_MHz": [-7.14, -5.1, -5.02], "axis_of_b_in_HSE06": "0.00 0.52 0.86"}, {"nucleus": "¹³C", "count": 6, "place_Å": "-4.66 0.88 -0.59", "from_the_nearest_atom_with_the_most_spin_Å": 4.78, "neighbours": "4 Si at 1.86 to 1.90 Å", "spin_on_each_atom": {"HSE06": 0.01, "DD-PBE0": 0.011, "r²SCAN": 0.012, "PBEsol": 0.013, "PBEsol on the mesh": 0.013}, "spin_in_its_sphere_in_HSE06": {"s": 0.002, "p": 0.004}, "isotropic_a_MHz": {"HSE06": 3.53, "DD-PBE0": 3.98, "r²SCAN": 4.51, "PBEsol": 4.91, "PBEsol on the mesh": 5.02}, "core's_part_of_a_in_HSE06_MHz": -0.15, "axial_b_MHz": {"HSE06": 0.37, "DD-PBE0": 0.38, "r²SCAN": 0.39, "PBEsol": 0.39, "PBEsol on the mesh": 0.38}, "principal_values_in_HSE06_MHz": [4.27, 3.18, 3.13], "axis_of_b_in_HSE06": "0.93 -0.25 0.26"}, {"nucleus": "¹³C", "count": 3, "place_Å": "-0.01 1.79 4.45", "from_the_nearest_atom_with_the_most_spin_Å": 4.8, "neighbours": "4 Si at 1.87 to 1.92 Å", "spin_on_each_atom": {"HSE06": 0.004, "DD-PBE0": 0.004, "r²SCAN": 0.004, "PBEsol": 0.005, "PBEsol on the mesh": 0.006}, "spin_in_its_sphere_in_HSE06": {"s": 0.001, "p": 0.001}, "isotropic_a_MHz": {"HSE06": 1.46, "DD-PBE0": 1.8, "r²SCAN": 2.05, "PBEsol": 2.5, "PBEsol on the mesh": 2.12}, "core's_part_of_a_in_HSE06_MHz": -0.04, "axial_b_MHz": {"HSE06": 0.22, "DD-PBE0": 0.22, "r²SCAN": 0.21, "PBEsol": 0.21, "PBEsol on the mesh": 0.23}, "principal_values_in_HSE06_MHz": [1.9, 1.26, 1.22], "axis_of_b_in_HSE06": "0.00 0.30 0.95"}], "agreement_between_methods": {"about": "Each is against HSE06. The overlap is 1 − Σ|s − s′|/Σ(|s| + |s′|) over all atoms, and is 1 where their spins are the same. The counts and the mean are over the shells above that have a principal value of 5 MHz or more in HSE06, and the mean is of the changes' sizes, in the principal value whose axis lies nearest to that of HSE06's largest.", "DD-PBE0": {"overlap_of_the_atoms'_spins": 0.97, "shells_with_the_same_sign_of_a": "6 of 6", "same_strongest_shell": true, "mean_change_in_the_largest_principal_value_percent": 4}, "r²SCAN": {"overlap_of_the_atoms'_spins": 0.96, "shells_with_the_same_sign_of_a": "6 of 6", "same_strongest_shell": true, "mean_change_in_the_largest_principal_value_percent": 15}, "PBEsol": {"overlap_of_the_atoms'_spins": 0.9, "shells_with_the_same_sign_of_a": "6 of 6", "same_strongest_shell": true, "mean_change_in_the_largest_principal_value_percent": 15}}, "host_crystal": {"space_group": "P6_3mc", "primitive_cell_Å": ["3.0779 0.0000 0.0000", "-1.5390 2.6655 0.0000", "0.0000 0.0000 10.0772"], "supercell_matrix": [[0, 4, 0], [2, -1, -1], [-5, -2, 0]], "nearest_image_Å": 12.3}, "run_times": ["a rough start in PBEsol or PBEsol+U, an HSE06 relaxation, and the couplings in HSE06 and then in the three other methods, and in PBEsol on a mesh, in VASP (160 atoms): 4,389 s on 16 vCPUs (AMD EPYC)."]}